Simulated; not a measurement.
{"series": "recombinative desorption, as the site's atoms change (reaction: CH₃* + H* → CH₄(g); crystal: Si; face: (001)-2×1; cover of the other sites: none; site: facing atoms of two dimer rows)", "what_changes": "the site's atoms", "about": "These values are gathered from the members' own records, and the series may have further members that aren't given here. A pair of members is compared in the methods that have both. The methods disagree on it if two put it in opposite orders, each by more than any stated margin, and it's otherwise too close to tell if one is within that margin. Signs are counted likewise. A percentage is null where the mean size is within the margin. Agreement between methods doesn't show that they're right.", "quantities": [{"quantity": "the barrier from the lowest earlier minimum on the surface to the saddle, in eV", "methods_and_checks": ["Plane-wave PAW DFT on slabs in the DFT code, with no zero-point terms. A learned potential proposed the structures, r²SCAN+rVV10 converged them, and any other method is a single point on those. This sort of step missed our check against measurements. Against 6 measured barriers to the desorption of H₂ from Si, Ge and diamond, and of HCl and HBr from Ge, with zero-point terms added and the lowest of our mechanisms for each, r²SCAN+rVV10 was off by 0.33 eV on average (15% of their mean size), and too high in 4. On the same structures the error was 0.34 eV (15%) in HSE06-D3(BJ), 0.43 eV (19%) in rev-vdW-DF2, 0.49 eV (21%) in RPBE. Of 8 differences over 0.3 eV between those cases, r²SCAN+rVV10 had the right sign in 8, and was off by 0.63 eV (39%) on average. Most of the references rest on desorption peaks with an assumed prefactor, and are uncertain by about 15%. The largest misses, on diamond, are each for one mechanism. RPBE has no dispersion term, so can put a state that dispersion binds, as it does a large adsorbed molecule, far too high. The methods' agreement is therefore also counted without it."], "members": [{"member": "at facing atoms of two dimer rows (Ge–CH₃ and Ge–H)", "note": "Its own record lists a doubt. In one of its states a bare dimer is flat, and the methods disagree on what that costs.", "r²SCAN+rVV10": 2.21, "HSE06-D3(BJ)": 2.37, "rev-vdW-DF2": 1.97, "RPBE": 2.16}, {"member": "at facing atoms of two dimer rows (Si–CH₃ and Si–H)", "note": "Its own record lists a doubt. In one of its states a bare dimer is flat, and the methods disagree on what that costs.", "r²SCAN+rVV10": 2.85, "HSE06-D3(BJ)": 2.94, "rev-vdW-DF2": 2.62, "RPBE": 2.81}], "agreement": {"margin": 0.03, "all methods but RPBE": {"on_each_member's_sign": {"agree": 2, "disagree": 0}, "on_each_pair's_order": {"agree": 1, "disagree": 0}}, "all methods": {"on_each_member's_sign": {"agree": 2, "disagree": 0}, "on_each_pair's_order": {"agree": 1, "disagree": 0}}, "HSE06-D3(BJ) against r²SCAN+rVV10": {"on_each_member's_sign": {"agree": 2, "disagree": 0}, "on_each_pair's_order": {"agree": 1, "disagree": 0}, "mean_difference": 0.125, "mean_absolute_difference_as_percent_of_the_mean_size": 4.9, "mean_absolute_difference_in_changes_between_members_as_percent_of_their_mean_size": 10.9}, "rev-vdW-DF2 against r²SCAN+rVV10": {"on_each_member's_sign": {"agree": 2, "disagree": 0}, "on_each_pair's_order": {"agree": 1, "disagree": 0}, "mean_difference": -0.235, "mean_absolute_difference_as_percent_of_the_mean_size": 9.3, "mean_absolute_difference_in_changes_between_members_as_percent_of_their_mean_size": 1.6}, "RPBE against r²SCAN+rVV10": {"on_each_member's_sign": {"agree": 2, "disagree": 0}, "on_each_pair's_order": {"agree": 1, "disagree": 0}, "mean_difference": -0.045, "mean_absolute_difference_as_percent_of_the_mean_size": 1.8, "mean_absolute_difference_in_changes_between_members_as_percent_of_their_mean_size": 1.6}}}, {"quantity": "the largest rise on the whole way from the reactants to the products, any desorption included, in eV", "methods_and_checks": ["Plane-wave PAW DFT on slabs in the DFT code, with no zero-point terms. A learned potential proposed the structures, r²SCAN+rVV10 converged them, and any other method is a single point on those. This sort of step missed our check against measurements. Against 6 measured barriers to the desorption of H₂ from Si, Ge and diamond, and of HCl and HBr from Ge, with zero-point terms added and the lowest of our mechanisms for each, r²SCAN+rVV10 was off by 0.33 eV on average (15% of their mean size), and too high in 4. On the same structures the error was 0.34 eV (15%) in HSE06-D3(BJ), 0.43 eV (19%) in rev-vdW-DF2, 0.49 eV (21%) in RPBE. Of 8 differences over 0.3 eV between those cases, r²SCAN+rVV10 had the right sign in 8, and was off by 0.63 eV (39%) on average. Most of the references rest on desorption peaks with an assumed prefactor, and are uncertain by about 15%. The largest misses, on diamond, are each for one mechanism. RPBE has no dispersion term, so can put a state that dispersion binds, as it does a large adsorbed molecule, far too high. The methods' agreement is therefore also counted without it."], "members": [{"member": "at facing atoms of two dimer rows (Ge–CH₃ and Ge–H)", "note": "Its own record lists a doubt. In one of its states a bare dimer is flat, and the methods disagree on what that costs.", "r²SCAN+rVV10": 2.21, "HSE06-D3(BJ)": 2.37, "rev-vdW-DF2": 1.97, "RPBE": 2.16}, {"member": "at facing atoms of two dimer rows (Si–CH₃ and Si–H)", "note": "Its own record lists a doubt. In one of its states a bare dimer is flat, and the methods disagree on what that costs.", "r²SCAN+rVV10": 2.85, "HSE06-D3(BJ)": 2.94, "rev-vdW-DF2": 2.62, "RPBE": 2.81}], "agreement": {"margin": 0.03, "all methods but RPBE": {"on_each_member's_sign": {"agree": 2, "disagree": 0}, "on_each_pair's_order": {"agree": 1, "disagree": 0}}, "all methods": {"on_each_member's_sign": {"agree": 2, "disagree": 0}, "on_each_pair's_order": {"agree": 1, "disagree": 0}}, "HSE06-D3(BJ) against r²SCAN+rVV10": {"on_each_member's_sign": {"agree": 2, "disagree": 0}, "on_each_pair's_order": {"agree": 1, "disagree": 0}, "mean_difference": 0.125, "mean_absolute_difference_as_percent_of_the_mean_size": 4.9, "mean_absolute_difference_in_changes_between_members_as_percent_of_their_mean_size": 10.9}, "rev-vdW-DF2 against r²SCAN+rVV10": {"on_each_member's_sign": {"agree": 2, "disagree": 0}, "on_each_pair's_order": {"agree": 1, "disagree": 0}, "mean_difference": -0.235, "mean_absolute_difference_as_percent_of_the_mean_size": 9.3, "mean_absolute_difference_in_changes_between_members_as_percent_of_their_mean_size": 1.6}, "RPBE against r²SCAN+rVV10": {"on_each_member's_sign": {"agree": 2, "disagree": 0}, "on_each_pair's_order": {"agree": 1, "disagree": 0}, "mean_difference": -0.045, "mean_absolute_difference_as_percent_of_the_mean_size": 1.8, "mean_absolute_difference_in_changes_between_members_as_percent_of_their_mean_size": 1.6}}}, {"quantity": "the reaction energy, in eV", "methods_and_checks": ["Plane-wave PAW DFT on slabs in the DFT code, with no zero-point terms. A learned potential proposed the structures, r²SCAN+rVV10 converged them, and any other method is a single point on those. This sort of step missed our check against measurements. Against 6 measured barriers to the desorption of H₂ from Si, Ge and diamond, and of HCl and HBr from Ge, with zero-point terms added and the lowest of our mechanisms for each, r²SCAN+rVV10 was off by 0.33 eV on average (15% of their mean size), and too high in 4. On the same structures the error was 0.34 eV (15%) in HSE06-D3(BJ), 0.43 eV (19%) in rev-vdW-DF2, 0.49 eV (21%) in RPBE. Of 8 differences over 0.3 eV between those cases, r²SCAN+rVV10 had the right sign in 8, and was off by 0.63 eV (39%) on average. Most of the references rest on desorption peaks with an assumed prefactor, and are uncertain by about 15%. The largest misses, on diamond, are each for one mechanism. RPBE has no dispersion term, so can put a state that dispersion binds, as it does a large adsorbed molecule, far too high. The methods' agreement is therefore also counted without it."], "members": [{"member": "at facing atoms of two dimer rows (Ge–CH₃ and Ge–H)", "note": "Its own record lists a doubt. In one of its states a bare dimer is flat, and the methods disagree on what that costs.", "r²SCAN+rVV10": 0.81, "HSE06-D3(BJ)": 0.73, "rev-vdW-DF2": 0.3, "RPBE": -0.05}, {"member": "at facing atoms of two dimer rows (Si–CH₃ and Si–H)", "note": "Its own record lists a doubt. In one of its states a bare dimer is flat, and the methods disagree on what that costs.", "r²SCAN+rVV10": 1.7, "HSE06-D3(BJ)": 1.58, "rev-vdW-DF2": 1.26, "RPBE": 0.91}], "agreement": {"margin": 0.03, "all methods but RPBE": {"on_each_member's_sign": {"agree": 2, "disagree": 0}, "on_each_pair's_order": {"agree": 1, "disagree": 0}}, "all methods": {"on_each_member's_sign": {"agree": 1, "disagree": 1}, "on_each_pair's_order": {"agree": 1, "disagree": 0}}, "HSE06-D3(BJ) against r²SCAN+rVV10": {"on_each_member's_sign": {"agree": 2, "disagree": 0}, "on_each_pair's_order": {"agree": 1, "disagree": 0}, "mean_difference": -0.1, "mean_absolute_difference_as_percent_of_the_mean_size": 8.0, "mean_absolute_difference_in_changes_between_members_as_percent_of_their_mean_size": 4.5}, "rev-vdW-DF2 against r²SCAN+rVV10": {"on_each_member's_sign": {"agree": 2, "disagree": 0}, "on_each_pair's_order": {"agree": 1, "disagree": 0}, "mean_difference": -0.475, "mean_absolute_difference_as_percent_of_the_mean_size": 37.8, "mean_absolute_difference_in_changes_between_members_as_percent_of_their_mean_size": 7.9}, "RPBE against r²SCAN+rVV10": {"on_each_member's_sign": {"agree": 1, "disagree": 1}, "on_each_pair's_order": {"agree": 1, "disagree": 0}, "mean_difference": -0.825, "mean_absolute_difference_as_percent_of_the_mean_size": 65.7, "mean_absolute_difference_in_changes_between_members_as_percent_of_their_mean_size": 7.9}}}]}